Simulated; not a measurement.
{"series": "Ions by the loss of Br from ZrClₙBr2, in the gas", "what_changes": "the number of Cl ligands, n", "about": "These values are gathered from the members' own records, and the series may have further members that aren't given here. A pair of members is compared in the methods that have both. The methods disagree on it if two put it in opposite orders, each by more than any stated margin, and it's otherwise too close to tell if one is within that margin. Signs are counted likewise. A percentage is null where the mean size is within the margin. Agreement between methods doesn't show that they're right.", "quantities": [{"quantity": "the threshold at 0 K of dissociative attachment, with the electron on what is lost, in eV", "methods_and_checks": ["A threshold is the least energy that an electron has to bring for the parts at rest, with no barrier or resonance calculated, and a negative one means that the step gives out energy. Single points in PySCF, in a triple-zeta basis with diffuse functions (quadruple zeta for CCSD(T)), on ωB97X-D3(BJ) structures, with a shared spin–orbit shift and, unless the value is vertical, zero-point energy. A member may never have been made. Each ion has the lowest form that any start reached. Other isomers weren't searched for, and may lie lower. Thresholds of attachment aren't checked against measurements."], "members": [{"member": "e⁻ + ZrBr2 → ZrBr + Br⁻", "note": "The doublet of ZrBr lies too close to its quartet to be sure of its spin.", "ωB97M-V": 1.38, "PBE0-D3(BJ)": 1.35, "r²SCAN-D4": 1.32, "B2GP-PLYP-D3(BJ)": 1.57, "CCSD(T)": 1.52}, {"member": "e⁻ + ZrClBr2 → ZrClBr + Br⁻", "ωB97M-V": 1.27, "PBE0-D3(BJ)": 1.29, "r²SCAN-D4": 1.31, "B2GP-PLYP-D3(BJ)": 1.41, "CCSD(T)": 1.33}, {"member": "e⁻ + ZrCl2Br2 → ZrCl2Br + Br⁻", "ωB97M-V": 0.85, "PBE0-D3(BJ)": 0.94, "r²SCAN-D4": 0.96, "B2GP-PLYP-D3(BJ)": 1.08, "CCSD(T)": 0.93}], "agreement": {"margin": 0.05, "all methods": {"on_each_member's_sign": {"agree": 3, "disagree": 0}, "on_each_pair's_order": {"agree": 2, "disagree": 0, "too_close_to_tell": 1}}, "PBE0-D3(BJ) against ωB97M-V": {"on_each_member's_sign": {"agree": 3, "disagree": 0}, "on_each_pair's_order": {"agree": 3, "disagree": 0}, "mean_difference": 0.0267, "mean_absolute_difference_as_percent_of_the_mean_size": 4.0, "mean_absolute_difference_in_changes_between_members_as_percent_of_their_mean_size": 22.6}, "r²SCAN-D4 against ωB97M-V": {"on_each_member's_sign": {"agree": 3, "disagree": 0}, "on_each_pair's_order": {"agree": 2, "disagree": 0, "too_close_to_tell": 1}, "mean_difference": 0.03, "mean_absolute_difference_as_percent_of_the_mean_size": 6.0, "mean_absolute_difference_in_changes_between_members_as_percent_of_their_mean_size": 32.1}, "B2GP-PLYP-D3(BJ) against ωB97M-V": {"on_each_member's_sign": {"agree": 3, "disagree": 0}, "on_each_pair's_order": {"agree": 3, "disagree": 0}, "mean_difference": 0.187, "mean_absolute_difference_as_percent_of_the_mean_size": 16.0, "mean_absolute_difference_in_changes_between_members_as_percent_of_their_mean_size": 17.0}, "CCSD(T) against ωB97M-V": {"on_each_member's_sign": {"agree": 3, "disagree": 0}, "on_each_pair's_order": {"agree": 3, "disagree": 0}, "mean_difference": 0.0933, "mean_absolute_difference_as_percent_of_the_mean_size": 8.0, "mean_absolute_difference_in_changes_between_members_as_percent_of_their_mean_size": 15.1}}}, {"quantity": "the threshold at 0 K of dissociative ionisation, in eV", "methods_and_checks": ["A threshold is the least energy that an electron has to bring for the parts at rest, with no barrier or resonance calculated, and a negative one means that the step gives out energy. Single points in PySCF, in a triple-zeta basis with diffuse functions (quadruple zeta for CCSD(T)), on ωB97X-D3(BJ) structures, with a shared spin–orbit shift and, unless the value is vertical, zero-point energy. A member may never have been made. Each ion has the lowest form that any start reached. Other isomers weren't searched for, and may lie lower. The check that follows covers only the members that are marked as within it. On 16 measured thresholds of dissociative ionisation (of halomethanes, three hydrides and three carbonyls), ωB97M-V is off by a mean of 0.25 eV (2.1%), which passes the limit of 3% that was set beforehand, as do its trends."], "members": [{"member": "e⁻ + ZrBr2 → ZrBr⁺ + Br + 2 e⁻", "ωB97M-V": 11.11, "PBE0-D3(BJ)": 11.19, "r²SCAN-D4": 11.26, "B2GP-PLYP-D3(BJ)": 11.23, "CCSD(T)": 11.23}, {"member": "e⁻ + ZrClBr2 → ZrClBr⁺ + Br + 2 e⁻", "ωB97M-V": 11.67, "PBE0-D3(BJ)": 11.72, "r²SCAN-D4": 11.78, "B2GP-PLYP-D3(BJ)": 11.82, "CCSD(T)": 11.8}, {"member": "e⁻ + ZrCl2Br2 → ZrCl2Br⁺ + Br + 2 e⁻", "ωB97M-V": 11.92, "PBE0-D3(BJ)": 11.95, "r²SCAN-D4": 12.0, "B2GP-PLYP-D3(BJ)": 12.06, "CCSD(T)": 12.01}], "agreement": {"margin": 0.05, "all methods": {"on_each_member's_sign": {"agree": 3, "disagree": 0}, "on_each_pair's_order": {"agree": 3, "disagree": 0}}, "PBE0-D3(BJ) against ωB97M-V": {"on_each_member's_sign": {"agree": 3, "disagree": 0}, "on_each_pair's_order": {"agree": 3, "disagree": 0}, "mean_difference": 0.0533, "mean_absolute_difference_as_percent_of_the_mean_size": 0.5, "mean_absolute_difference_in_changes_between_members_as_percent_of_their_mean_size": 6.2}, "r²SCAN-D4 against ωB97M-V": {"on_each_member's_sign": {"agree": 3, "disagree": 0}, "on_each_pair's_order": {"agree": 3, "disagree": 0}, "mean_difference": 0.113, "mean_absolute_difference_as_percent_of_the_mean_size": 1.0, "mean_absolute_difference_in_changes_between_members_as_percent_of_their_mean_size": 8.6}, "B2GP-PLYP-D3(BJ) against ωB97M-V": {"on_each_member's_sign": {"agree": 3, "disagree": 0}, "on_each_pair's_order": {"agree": 3, "disagree": 0}, "mean_difference": 0.137, "mean_absolute_difference_as_percent_of_the_mean_size": 1.2, "mean_absolute_difference_in_changes_between_members_as_percent_of_their_mean_size": 3.7}, "CCSD(T) against ωB97M-V": {"on_each_member's_sign": {"agree": 3, "disagree": 0}, "on_each_pair's_order": {"agree": 3, "disagree": 0}, "mean_difference": 0.113, "mean_absolute_difference_as_percent_of_the_mean_size": 1.0, "mean_absolute_difference_in_changes_between_members_as_percent_of_their_mean_size": 4.9}}}, {"quantity": "the threshold at 0 K of dissociative attachment, with the electron on what remains, in eV", "methods_and_checks": ["A threshold is the least energy that an electron has to bring for the parts at rest, with no barrier or resonance calculated, and a negative one means that the step gives out energy. Single points in PySCF, in a triple-zeta basis with diffuse functions (quadruple zeta for CCSD(T)), on ωB97X-D3(BJ) structures, with a shared spin–orbit shift and, unless the value is vertical, zero-point energy. A member may never have been made. Each ion has the lowest form that any start reached. Other isomers weren't searched for, and may lie lower. Thresholds of attachment aren't checked against measurements."], "members": [{"member": "e⁻ + ZrBr2 → ZrBr⁻ + Br", "note": "In the reference determinant of B2GP-PLYP-D3(BJ), ZrBr⁻ is a mixture of spins (⟨S²⟩ is 2.22, against 2.00 for a pure triplet), which makes B2GP-PLYP-D3(BJ) less sure.", "ωB97M-V": 3.43, "PBE0-D3(BJ)": 3.63, "r²SCAN-D4": 3.71, "B2GP-PLYP-D3(BJ)": 3.68, "CCSD(T)": 3.43}, {"member": "e⁻ + ZrClBr2 → ZrClBr⁻ + Br", "note": "The methods disagree on the spin of ZrClBr⁻: the quartet is lower in PBE0-D3(BJ), by up to 0.02 eV. The relaxed ZrClBr⁻ is taken as the doublet in every method.", "ωB97M-V": 2.9, "PBE0-D3(BJ)": 3.25, "r²SCAN-D4": 3.26, "B2GP-PLYP-D3(BJ)": 3.15, "CCSD(T)": 2.97}, {"member": "e⁻ + ZrCl2Br2 → ZrCl2Br⁻ + Br", "note": "The methods disagree on the spin of ZrCl2Br⁻: the triplet is lower in PBE0-D3(BJ) and r²SCAN-D4, by up to 0.07 eV. The relaxed ZrCl2Br⁻ is taken as the singlet in every method. In ωB97M-V, ZrCl2Br⁻ is a mixture of spins (⟨S²⟩ is 0.33, against 0.00 for a pure singlet), and no energy is corrected for that.", "ωB97M-V": 2.62, "PBE0-D3(BJ)": 2.87, "r²SCAN-D4": 2.95, "B2GP-PLYP-D3(BJ)": 2.99, "CCSD(T)": 2.76}], "agreement": {"margin": 0.05, "all methods": {"on_each_member's_sign": {"agree": 3, "disagree": 0}, "on_each_pair's_order": {"agree": 3, "disagree": 0}}, "PBE0-D3(BJ) against ωB97M-V": {"on_each_member's_sign": {"agree": 3, "disagree": 0}, "on_each_pair's_order": {"agree": 3, "disagree": 0}, "mean_difference": 0.267, "mean_absolute_difference_as_percent_of_the_mean_size": 8.9, "mean_absolute_difference_in_changes_between_members_as_percent_of_their_mean_size": 18.5}, "r²SCAN-D4 against ωB97M-V": {"on_each_member's_sign": {"agree": 3, "disagree": 0}, "on_each_pair's_order": {"agree": 3, "disagree": 0}, "mean_difference": 0.323, "mean_absolute_difference_as_percent_of_the_mean_size": 10.8, "mean_absolute_difference_in_changes_between_members_as_percent_of_their_mean_size": 9.9}, "B2GP-PLYP-D3(BJ) against ωB97M-V": {"on_each_member's_sign": {"agree": 3, "disagree": 0}, "on_each_pair's_order": {"agree": 3, "disagree": 0}, "mean_difference": 0.29, "mean_absolute_difference_as_percent_of_the_mean_size": 9.7, "mean_absolute_difference_in_changes_between_members_as_percent_of_their_mean_size": 14.8}, "CCSD(T) against ωB97M-V": {"on_each_member's_sign": {"agree": 3, "disagree": 0}, "on_each_pair's_order": {"agree": 3, "disagree": 0}, "mean_difference": 0.07, "mean_absolute_difference_as_percent_of_the_mean_size": 2.3, "mean_absolute_difference_in_changes_between_members_as_percent_of_their_mean_size": 17.3}}}]}